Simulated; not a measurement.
{"formula": "Sc5Pd4Ge6", "space_group": "Immm", "property": "relaxed structure and formation energy", "method": {"name": "r²SCAN", "program": "dft", "known_error": "On alloys and other crystals with few anions or none in our tests, it missed measured formation enthalpies by 0.05 eV per atom and volumes by 1.5% on average. Its competing phases and elements may have used any of our builds. Put on one zero, their energies agreed within 0.13 meV per atom in nine of ten, but about one magnetic run in fifty ended in another state."}, "notes": ["A learned potential took the relaxation's first steps, and DFT finished it. No distortion of lower symmetry was looked for, except any that an order of spins or orbitals brings, so the crystal may be unstable against one.", "The hull is built from a list of measured and predicted phases of these elements, in the same method. Most of those were relaxed by a learned potential and then loosely by DFT, which in a few left the potential's cell as it was.", "In our tests the cohesive energies of 22 transition metals missed by 0.4 eV per atom on average, and a compound carries its elements' errors in proportion.", "The states at the Fermi level are averaged over about 0.1 eV.", "A label such as Sc1 counts that element's sites, in the structure's order.", "The formation energy is relative to hcp Sc (ferromagnetic in r²SCAN, unlike the real metal; the moments lower that metal by about 40 meV per Sc atom), fcc Pd (ferromagnetic in r²SCAN, unlike the real metal; the moments lower that metal by about 10 meV per Pd atom) and diamond Ge.", "Our list of phases has no other structure of this formula, so none was compared."], "values": {"formation_energy_eV_per_atom": -0.916, "energy_above_hull_meV_per_atom": 0, "cohesive_energy_eV_per_atom": 4.9, "band_gap_eV": 0.0, "states_at_fermi_level_per_eV_per_atom": 0.26, "unenhanced_sommerfeld_coefficient_mJ_per_K2_per_mol_of_atoms": 0.61, "density_g_per_cm3": 6.87, "volume_Å3_per_atom": 17.51, "magnetic_order": "none", "dimensions_of_bonding": 3, "is_polar": false, "nearest_neighbours_Å": {"Ge–Ge": 2.45, "Pd–Ge": 2.49, "Sc–Ge": 2.74}, "neighbours": {"Sc1": "8 Ge at 3.02 Å, 4 Pd at 3.47 Å and 2 Sc at 3.59 Å", "Sc2": "6 Ge (2 at 2.75 and 4 at 2.88 Å), 4 Pd at 3.09 Å and 3 Sc (1 at 3.31 and 2 at 3.50 Å)", "Sc3": "6 Ge (2 at 2.74 and 4 at 2.91 Å), 6 Pd (2 at 2.94 and 4 at 3.13 Å) and 3 Sc (2 at 3.50 and 1 at 3.59 Å)", "Pd": "4 Ge (3 at 2.49 and 1 at 2.72 Å), 6 Sc at 2.94 to 3.47 Å and 2 Pd at 2.95 Å", "Ge1": "1 Ge at 2.45 Å, 2 Pd at 2.49 Å and 6 Sc (2 at 2.74 and 4 at 2.88 Å)", "Ge2": "1 Ge at 2.46 Å, 3 Pd (2 at 2.49 and 1 at 2.72 Å) and 5 Sc (1 at 2.75, 2 at 2.91 and 2 at 3.02 Å)"}, "lowest_mixture_of_other_formulas": [{"formula": "ScPdGe", "space_group": "P-62m", "share_of_atoms": 0.8, "formation_energy_eV_per_atom": -0.973, "structure_is_from": "the Materials Project"}, {"formula": "ScGe", "space_group": "Cmcm", "share_of_atoms": 0.133, "formation_energy_eV_per_atom": -0.895, "structure_is_from": "the Materials Project"}, {"formula": "Ge", "share_of_atoms": 0.067}], "energy_above_that_mixture_meV_per_atom": -18}, "structure": {"cell": {"a": 4.033, "b": 9.775, "c": 13.33}, "sites": [["Sc", "2a", 0, 0, 0], ["Sc", "4h", 0, 0.1695, 0.5], ["Sc", "4i", 0, 0, 0.269], ["Pd", "8l", 0, 0.2689, 0.1702], ["Ge", "4j", 0.5, 0, 0.4081], ["Ge", "8l", 0, 0.3744, 0.3588]], "relaxed_in": "r²SCAN", "before_relaxation": {"source": "a calculated one, made by putting other elements into a structure from the Materials Project or the Crystallography Open Database and relaxing it with the learned potential PET-OMat", "space_group": "Immm", "cell": {"a": 4.046, "b": 9.909, "c": 13.341}, "sites": [["Sc", "2a", 0, 0, 0], ["Sc", "4h", 0, 0.1677, 0.5], ["Sc", "4i", 0, 0, 0.2672], ["Pd", "8l", 0, 0.2709, 0.1719], ["Ge", "4j", 0.5, 0, 0.4075], ["Ge", "8l", 0, 0.3739, 0.3607]]}}, "notes_on_the_results": {"notes": ["The relaxed crystal is itself among the listed phases, one built by analogy with a form of Sc₅Pd₄Si₆.", "No lower state came from starting with parallel spins."]}, "run_times": {"relaxation_and_ground_state": ["The learned potential PET-MAD, first guess at the structure, which DFT may not use (15 atoms): 9 s on 4 vCPUs (Intel Xeon).", "r²SCAN single point, 2 runs (15 atoms): 12 s (135 k-points, light settings) and 20 s (40 k-points, spin-polarised) on 4 vCPUs (AMD EPYC).", "r²SCAN single point, 3 runs (15 atoms): from 10 s (135 k-points, spin-polarised, light settings) to 14 s (375 k-points) on 16 vCPUs (AMD EPYC), summing to 36 s.", "r²SCAN relaxation (15 atoms, 135 k-points, 6 steps): 17 s on 16 vCPUs (AMD EPYC).", "r²SCAN single point with band energies (15 atoms, 160 k-points, bands at 160 k-points): 19 s on 16 vCPUs (AMD EPYC).", "Together these used 22 vCPU-minutes."]}}